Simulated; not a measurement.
{"formula": "NaTm(SO4)2", "space_group": "P2_1/m", "property": "large polarons", "method": {"name": "r²SCAN, by Fröhlich's model and Feynman's solution of it, from the band masses, the Born charges and the vibrations at Γ", "program": "our DFT code", "known_error": "In our tests on six simple semiconductors and halides, the electrons' coupling lay within 20% of the value that follows from measurements in five (listed by Devreese, arXiv:cond-mat/0004497) and was half of it in CuCl (whose measured phonon we took from memory), and holes, edges of d or f bands and compounds of Pb, Bi or Po weren't tested; none of those tests used our PAW files with 4f in the core."}, "notes": ["With 4f held in the core, the band edges are those of the other electrons, and the real crystal may have a 4f level between them.", "Masses are in electron masses, at the polar phonons' energy from each band edge, and α is the Fröhlich coupling. The model leaves out short-range forces, which can trap a carrier whatever its α.", "Here k is in the reciprocal vectors of the cell that is given.", "The remaining notes are on the crystal's structure and ground state.", "Tm is calculated as trivalent, with its 4f electrons held in the core, so their moment and levels are left out. Its PAW file is pslibrary's, regenerated with an added f projector that was set by agreement with VASP.", "Tm's empty 4f level may really lie below the conduction band, and narrow the gap.", "The gap in r²SCAN is usually too narrow, unless a real 4f level lies inside it."], "structure": {"cell": {"a": 4.629, "b": 6.806, "c": 9.547, "beta": 97.4}, "sites": [["Na", "2e", 0.1234, 0.25, 0.3499], ["Tm", "2e", 0.1455, 0.25, 0.8215], ["S", "2e", 0.6367, 0.25, 0.0719], ["S", "2e", 0.6604, 0.25, 0.5938], ["O", "2e", 0.3153, 0.25, 0.0606], ["O", "2e", 0.3544, 0.25, 0.625], ["O", "2e", 0.6632, 0.25, 0.4423], ["O", "2e", 0.7056, 0.25, 0.9228], ["O", "4f", 0.1823, 0.5787, 0.3349], ["O", "4f", 0.24, 0.5749, 0.8527]], "relaxed_in": "r²SCAN", "starting_structure": "a calculated one from the Materials Project"}, "values": {"electron_frohlich_coupling": 7.87, "electron_polaron_binding_meV": null, "electron_polaron_mass_m_e": null, "hole_frohlich_coupling": 11.7, "hole_polaron_binding_meV": null, "hole_polaron_mass_m_e": null, "mean_longitudinal_polar_phonon_meV": 50}, "ground_state": {"method": "r²SCAN", "program": "our DFT code", "energy_above_hull_meV_per_atom": 0, "magnetic_order_without_4f_moments": "none"}, "notes_on_the_results": {"notes": ["ε∞ is 2.59 and ε₀ is 7.17, and 1/ε∞ − 1/ε₀, as a mean over directions, is 0.246. The longitudinal polar modes that screen most lie between 21 and 154 meV. One mean stands for them only roughly.", "Electrons, at the zone-boundary point k = (0, 0.5, 0.5): the conductivity mass is 2.1, and α uses ⟨√m⟩² = 3.1, over 2 bands. Summed over the polar modes, α is 7.87, and with a mean phonon of 49 meV the length √(ħ/2mω) is 5.0 Å. The polaron is bound by 466 meV, and its mass is 390. With the band's anisotropy, the coupling is taken to add to the polaron's mass as α = 11.06 would in a round band. The bands' mixing, which is left out, would make the polaron heavier. By direction and band, the masses run from about 0.75 to 39 or more, so one mass stands for them only roughly. The polaron's binding and mass count as no value, since so strongly coupled a carrier may well trap itself and hop, which a large polaron's model doesn't describe. Another valley at Γ, 0.12 eV further from the gap, is left out.", "Holes, at the zone-boundary point k = (0.5, 0, 0): the conductivity mass is 4.2, and α uses ⟨√m⟩² = 7.3, over 2 bands. Summed over the polar modes, α is 11.69, and with a mean phonon of 50 meV the length √(ħ/2mω) is 3.2 Å. The polaron is bound by 874 meV, and its mass is 9800. With the band's anisotropy, the coupling is taken to add to the polaron's mass as α = 19.18 would in a round band. The bands' mixing, which is left out, would make the polaron heavier. By direction and band, the masses run from about 1.6 to 100 or more, so one mass stands for them only roughly. The polaron's binding and mass count as no value, since so strongly coupled a carrier may well trap itself and hop, which a large polaron's model doesn't describe. Another valley at Γ, 0.14 eV further from the gap, is left out.", "The remaining notes are on the crystal's structure and ground state.", "An estimate puts this formula's other structure higher. It rests on a stored DFT result in VASP's r²SCAN, shifted by a fit to the scale of our DFT code's r²SCAN. Only the shift depends on a structure that a learned potential relaxed."]}, "run_times": {"this_property": ["Our DFT code, r²SCAN DFPT Γ-point phonons, permittivity and Born charges with their ground state (24 atoms, 30 k-points): 9.6 min on 16 vCPUs (Intel Xeon).", "Our DFT code, r²SCAN single point with band energies, 2 runs (24 atoms, 30 k-points, bands at 105 k-points): 16 to 18 s each on 16 vCPUs (Intel Xeon).", "Our DFT code, r²SCAN single point with band energies, 2 runs (24 atoms, 30 k-points, bands at 5 k-points): 20 to 21 s each on 4 vCPUs (Intel Xeon).", "Together these used 2.8 vCPU-hours."]}}